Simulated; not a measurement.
{"formula": "Ag6InBr12", "space_group": "R-3", "property": "relaxed structure and formation energy", "method": {"name": "r²SCAN+rVV10", "program": "dft"}, "notes": ["The hull is built from a list of measured and predicted phases of these elements, in the same method. Most of those were relaxed by a learned potential and then loosely by DFT, which in a few left the potential's cell as it was.", "In our tests the cohesive energies of 22 transition metals missed by 0.4 eV per atom on average, and a compound carries its elements' errors in proportion.", "The states at the Fermi level are averaged over about 0.1 eV.", "A label such as Br1 counts that element's sites, in the structure's order.", "The formation energy is relative to fcc Ag, fcc In and solid Br₂."], "caution": "Some of these results are doubtful; see the notes after them.", "values": {"formation_energy_eV_per_atom": -0.463, "energy_above_hull_meV_per_atom": 42, "cohesive_energy_eV_per_atom": 2.54, "band_gap_eV": 0.0, "states_at_fermi_level_per_eV_per_atom": 0.31, "unenhanced_sommerfeld_coefficient_mJ_per_K2_per_mol_of_atoms": 0.73, "density_g_per_cm3": 5.46, "volume_Å3_per_atom": 27.54, "magnetic_order": "none", "dimensions_of_bonding": 3, "is_polar": false, "nearest_neighbours_Å": {"Ag–Br": 2.63, "In–Br": 2.68}, "neighbours": {"Ag": "5 Br (4 at 2.63 to 2.70 and 1 at 3.12 Å) [2 more Br at 3.66 to 3.75 Å]", "In": "6 Br at 2.68 Å [InBr₆ octahedron]", "Br1": "3 Ag (1 at 2.63, 1 at 2.64 and 1 at 2.70 Å)", "Br2": "2 Ag at 2.65 and 3.12 Å and 1 In at 2.68 Å"}, "shortest_distances_of_other_pairs_Å": {"Ag–Ag": 3.85}, "lowest_mixture_of_other_formulas": [{"formula": "Ag3Br4", "space_group": "C2/m", "share_of_atoms": 0.737, "formation_energy_eV_per_atom": -0.397, "structure_is_by_analogy": true}, {"formula": "InBr3", "space_group": "C2/m", "share_of_atoms": 0.21, "formation_energy_eV_per_atom": -1.007, "structure_is_from": "the Materials Project"}, {"formula": "Br2", "share_of_atoms": 0.053}], "energy_above_that_mixture_meV_per_atom": 42}, "structure": {"cell": {"a": 11.787, "c": 13.045}, "sites": [["Ag", "18f", 0.0204, 0.2602, 0.6482], ["In", "3a", 0, 0, 0], ["Br", "18f", 0.0112, 0.1889, 0.3743], ["Br", "18f", 0.0006, 0.1841, 0.8793]], "relaxed_in": "r²SCAN+rVV10", "before_relaxation": {"source": "a calculated one from the Alexandria database", "space_group": "R-3", "cell": {"a": 11.211, "c": 18.774}, "sites": [["Ag", "18f", 0.0422, 0.267, 0.6622], ["In", "3a", 0, 0, 0], ["Br", "18f", 0.0301, 0.2055, 0.387], ["Br", "18f", 0.0803, 0.2254, 0.9156]]}}, "notes_on_the_results": {"notes": ["DFT reaches this structure both by itself and after a learned potential has taken the relaxation's first steps. No distortion of lower symmetry was looked for, except any that an order of spins or orbitals brings, so the crystal may be unstable against one.", "The crystal's relaxation moved far from the starting structure.", "Through its 5 Br, Ag shares an edge with 1 Ag, and corners with 6 Ag (Ag–Br–Ag 108 to 147°) and 2 In. Through its 6 Br, In shares corners with 12 Ag.", "The crystal's strongest bonds, judged by their lengths, formed layers before its relaxation, and now form a three-dimensional network. A bond that joins them, Ag–Br, has shortened from 4.82 to 3.12 Å.", "No lower state came from starting with parallel or opposed spins.", "By the formula's charges, there are holes on its Ag or its anions, which r²SCAN+rVV10 may spread too far. So the real crystal may have moments or a gap, as most other salts with such holes do in our calculations."], "on_the_method": {"known_error": "On compounds with a large volume per atom in our tests, it missed measured formation enthalpies by 0.06 eV per atom and volumes by 1.7% on average. Its competing phases and elements may have used any of our builds. Put on one zero, their energies agreed within 0.13 meV per atom in nine of ten, but about one magnetic run in fifty ended in another state."}}, "run_times": {"relaxation_and_ground_state": ["The learned potential PET-MAD, first guess at the structure, which DFT may not use (19 atoms): 12 s on 4 vCPUs (AMD EPYC).", "r²SCAN+rVV10 single point, 16 runs: from 8 s (19 atoms, 54 k-points, light settings) to 52 s (19 atoms, 54 k-points, spin-polarised, light settings) on 16 vCPUs (Intel Xeon), summing to 5.5 min.", "r²SCAN+rVV10 relaxation, 6 runs (19 atoms): from 11 s (32 k-points, 2 steps) to 59 s (81 k-points, 16 steps) on 16 vCPUs (Intel Xeon), summing to 2.6 min.", "r²SCAN+rVV10 single point with band energies (19 atoms, 100 k-points, bands at 78 k-points): 17 s on 16 vCPUs (Intel Xeon).", "Together these used 2.3 vCPU-hours."]}}